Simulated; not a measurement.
{"formula": "Rb2ZnCl4", "space_group": "Pnma", "property": "band gap", "method": {"name": "HSE06, without phonons or spin–orbit coupling, but for the values that name the coupling", "program": "dft"}, "values": {"band_gap_eV": 5.98, "gap_type": "direct", "valence_top_at": "Γ", "conduction_bottom_at": "Γ", "least_direct_gap_eV": 5.98, "band_gap_with_spin_orbit_eV": 5.98}, "structure": {"cell": {"a": 9.227, "b": 7.094, "c": 12.514}, "sites": [["Rb", "4c", 0.0199, 0.25, 0.1743], ["Rb", "4c", 0.3728, 0.25, 0.9134], ["Zn", "4c", 0.2737, 0.25, 0.5766], ["Cl", "4c", 0.0163, 0.25, 0.9088], ["Cl", "4c", 0.1851, 0.25, 0.4077], ["Cl", "8d", 0.1758, 0.5061, 0.6543]], "relaxed_in": "r²SCAN+rVV10", "starting_structure": "a calculated one from the Materials Project"}, "ground_state": {"method": "r²SCAN+rVV10", "program": "dft", "energy_above_hull_meV_per_atom": 0, "band_gap_eV": 5.15, "magnetic_order": "none"}, "notes_on_the_results": {"notes": ["Spin–orbit coupling doesn't change the gap in r²SCAN on this structure, and so is taken not to change HSE06's.", "The remaining notes are on the crystal's structure and ground state.", "The crystal's relaxation began in space group Pna2_1 with 28 atoms in the primitive cell, and ended within 0.03 Å of the higher symmetry of space group Pnma."], "on_the_method": {"known_error": "In our tests on ten ionic halides to which it gave 4 to 6 eV, HSE06 was 1.1 to 2.6 eV narrower than the measured band gap."}}, "run_times": {"this_property": ["HSE06 single point with band energies (28 atoms, 8 k-points, bands at 4 k-points): 23 s on 32 vCPUs (AMD EPYC).", "r²SCAN single point (28 atoms, 12 k-points): 17 s on 4 vCPUs (AMD EPYC).", "r²SCAN single point (28 atoms, 48 k-points): 19 s on 16 vCPUs (AMD EPYC).", "r²SCAN single point with band energies (28 atoms, 12 k-points, bands at 44 k-points): 29 s on 16 vCPUs (AMD EPYC).", "r²SCAN single point with band energies (28 atoms, 12 k-points, bands at 4 k-points): 28 s on 4 vCPUs (AMD EPYC).", "r²SCAN+SOC single point with band energies (28 atoms, 12 k-points, with a search for the band edges over many further k-points): 43 s on 16 vCPUs (AMD EPYC).", "Together these used 40 vCPU-minutes.", "Of these, the runs added for a study of the band edges with spin–orbit coupling (methods run: r²SCAN, r²SCAN+SOC) used 27 vCPU-minutes.", "A calculation may also rest on runs that weren't added for it."]}}